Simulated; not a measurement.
{"formula": "Li2In2SiS6", "space_group": "Cc", "property": "relaxed structure and ground state", "method": {"name": "LDA", "program": "dft", "in_general": "The crystal is relaxed with density functional theory in a plane-wave PAW code, using LDA, the local density approximation, with spin. DFT starts from a learned potential's guess (PET-MAD or PET-OMat) where that lies near the starting structure, and from the starting structure too where the guess goes far. A few collinear magnetic orders are tried wherever a moment survives, and the relaxation keeps the starting symmetry unless such an order lowers it. All this is at 0 K, for perfectly ordered crystals, without zero-point energy, spin–orbit coupling, a Hubbard U or long-range dispersion forces.", "caveats": ["Its PAW files were made for PBE, and in tests two programs' LDA formation energies typically differed by 0.01 eV per atom, and by 0.02 in oxides."]}, "structure": {"cell": {"a": 11.901, "b": 6.865, "c": 11.894, "beta": 110.55}, "sites": [["Li", "4a", 0, 0.1045, 0], ["Li", "4a", 0.2114, 0.3028, 0.6626], ["In", "4a", 0.0255, 0.3982, 0.3127], ["In", "4a", 0.3432, 0.0744, 0.007], ["Si", "4a", 0.2769, 0.2346, 0.2506], ["S", "4a", 0.0198, 0.2495, 0.4975], ["S", "4a", 0.1975, 0.2699, 0.063], ["S", "4a", 0.2052, 0.0195, 0.7979], ["S", "4a", 0.2337, 0.4807, 0.3342], ["S", "4a", 0.3954, 0.2344, 0.6193], ["S", "4a", 0.4649, 0.2474, 0.303]], "relaxed_in": "LDA", "starting_structure": "a measured one from the Crystallography Open Database", "before_relaxation": {"space_group": "Cc", "cell": {"a": 12.074, "b": 7.022, "c": 12.08, "beta": 110.06}, "sites": [["Li", "4a", 0, 0.0979, 0], ["Li", "4a", 0.2106, 0.3069, 0.6538], ["In", "4a", 0.0235, 0.402, 0.3089], ["In", "4a", 0.3443, 0.0703, 0.0039], ["Si", "4a", 0.2761, 0.2326, 0.2491], ["S", "4a", 0.0171, 0.2553, 0.4912], ["S", "4a", 0.2023, 0.2611, 0.0637], ["S", "4a", 0.2066, 0.0141, 0.7994], ["S", "4a", 0.2287, 0.4776, 0.3252], ["S", "4a", 0.397, 0.2287, 0.6183], ["S", "4a", 0.4616, 0.2431, 0.3035]]}}, "values": {"volume_Å3_per_atom": 20.68, "density_g_per_cm3": 3.39, "formation_energy_eV_per_atom": -0.903, "band_gap_eV": 2.01, "least_direct_gap_eV": 2.01, "magnetic_order": "none"}, "measured": ["Measured at an unlisted temperature: a = 12.074 Å, b = 7.022 Å, c = 12.080 Å and β = 110.06° (Yin et al., Inorganic Chemistry, 2012; COD 4329223). The relaxed volume is 5.4% smaller. In the measured cell, the relaxed fractional coordinates put every atom within 0.09 Å of its measured place."], "notes_on_the_results": {"notes": ["Relaxed Li₂In₂SiS₆: space group Cc, 22 atoms in the primitive cell, 20.68 Å³ per atom, 3.39 g/cm³", "Neighbours: Li1 and Li2 have 5 S (4 at 2.44 to 2.54 and 1 at 3.14 to 3.15 Å) [more S from 3.63 Å]. In1 and In2 have 4 S at 2.45 to 2.49 Å [InS₄, with angles of 93 to 119°]. Si has 4 S (2 at 2.10 and 2 at 2.11 Å) [SiS₄ tetrahedron, angles 104 to 116°]. S1 has 2 Li at 2.44 and 2.46 Å and 2 In at 2.45 and 2.46 Å. S2 and S4 have 1 Si at 2.11 Å, 1 In at 2.46 to 2.47 Å and 2 Li (1 at 2.46 to 2.48 and 1 at 3.14 to 3.15 Å). S3 and S6 have 1 Si at 2.10 Å, 1 In at 2.48 to 2.49 Å and 1 Li at 2.45 to 2.54 Å. S5 has 2 In at 2.45 and 2.47 Å and 2 Li at 2.45 and 2.46 Å. The shortest Li–Si distance is 3.35 Å, In–Si 3.44 Å, In–In 3.69 Å, Li–In 3.74 Å and Li–Li 3.80 Å.", "DFT ends in this structure both from the starting structure and from a learned potential's guess.", "Formation energy: −0.903 eV per atom, from bcc Li (space group Im-3m), tetragonal In (space group I4/mmm), Si (space group Fd-3m) and orthorhombic S₈ (space group Fddd).", "Magnetism: no moments survive from a start with parallel spins.", "Band gap (LDA): 2.01 eV, direct, at Γ."]}, "run_times": {"this_calculation": ["The learned potential PET-MAD, first guess at the structure, which DFT may not use (22 atoms): 13 s on 4 vCPUs (AMD EPYC).", "LDA single point, 2 runs (22 atoms, 24 k-points, spin-polarised): 35 to 36 s each on 4 vCPUs (Intel Xeon).", "LDA single point (22 atoms, 98 k-points): 21 s on 16 vCPUs (Intel Xeon).", "LDA relaxation (22 atoms, 24 k-points, 8 steps): 14 s on 16 vCPUs (AMD EPYC).", "LDA relaxation (22 atoms, 15 k-points, 5 steps): 19 s on 4 vCPUs (Intel Xeon).", "LDA single point with band energies (22 atoms, 24 k-points, bands at 54 k-points): 16 s on 16 vCPUs (AMD EPYC).", "LDA single point with band energies (22 atoms, 24 k-points, bands at 5 k-points): 14 s on 4 vCPUs (Intel Xeon).", "Together these used 21 vCPU-minutes."]}}